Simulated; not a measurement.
{"formula": "Rb2AgCuF6", "space_group": "Fm-3m", "property": "magnetic ground state among collinear orders", "method": {"name": "r²SCAN+U (U = 3 eV on Cu)", "program": "dft", "known_error": "It can choose the wrong order, or give one to a crystal that really has none, and on three antiferromagnets of divalent Cu in our tests, r²SCAN with a U made the strongest coupling 1.3 to 1.9 times the measured one. Its competing phases and elements may have used any of our builds. Put on one zero, their energies agreed within 0.13 meV per atom in nine of ten, but about one magnetic run in fifty ended in another state."}, "notes": ["The moments are spins alone, and a site's is that within a sphere whose radius is about 0.4 of its atom's shortest bond.", "In our tests on five chlorides and bromides, the gap in r²SCAN with a U was up to 1.5 eV too narrow. We have tested no fluoride, whose gap may be several eV too narrow.", "Where Cu is beyond divalent, the gap and the moments can be false: r²SCAN with a U gave both to LaCuO₃, whose films are paramagnetic metals (Wang et al., arXiv:2504.07369, 2025)."], "caution": "Some of these results are doubtful; see the notes after them.", "structure": {"cell": {"a": 8.459}, "sites": [["Rb", "8c", 0.25, 0.25, 0.25], ["Ag", "4a", 0, 0, 0], ["Cu", "4b", 0.5, 0.5, 0.5], ["F", "24e", 0.2714, 0, 0]], "relaxed_in": "r²SCAN+U (U = 3 eV on Cu)", "starting_structure": "a calculated one from the Open Quantum Materials Database"}, "values": {"magnetic_order": "antiferromagnetic", "kind_of_order_is_decided_in_this_method": true, "net_moment_μB_per_formula_unit": 0.0, "site_moments_μB": {"Cu": [1.03, -1.03], "F": [0.09, -0.09]}, "list_of_orders": [{"order": "spins opposed in half of the Cu–Cu pairs at 5.99 Å", "energy_meV_per_magnetic_atom": -44}, {"order": "an order that has the ground state's share of opposed spins among its nearest pairs (spins opposed in 2/3 of the Cu–Cu pairs at 5.99 Å)", "energy_meV_per_magnetic_atom": -41}, {"order": "parallel spins", "energy_meV_per_magnetic_atom": 0}, {"order": "no moments", "energy_meV_per_magnetic_atom": 636}]}, "ground_state": {"method": "r²SCAN+U", "program": "dft", "energy_above_hull_meV_per_atom": 13}, "notes_on_the_results": {"notes": ["By their coarse meshes of k-points, the list's energies can be several meV off.", "Spins are opposed in 2/3 of the Cu–Cu pairs at 5.98 Å and in 1/3 at 8.46 Å.", "This is the lowest state found from four collinear starts and from another calculation's result. The list's distances and energies, per Cu, are from rougher runs with fewer k-points, on the structure relaxed from parallel spins. With the two compared states relaxed and with the full k-points, this state lies 48 meV per Cu below parallel spins. The order that is lowest in the list ends 3.9 meV per Cu above this one. In the list, the state at +636 is a metal.", "In its magnetic order, a distortion strains the crystal by up to 0.2%, which is averaged out in the structure that is given.", "The search for the ground state also went on from the structure and moments of another calculation of this crystal, which had ended lower than its usual starts, and whose times aren't counted here."]}}